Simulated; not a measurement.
{"formula": "Tl2MnPdBr6", "space_group": "C2/m", "property": "band gap", "method": {"name": "HSE06, without phonons or spin–orbit coupling, but for the values that name the coupling", "program": "dft", "known_error": "In our tests on 44 magnetic insulators of 3d metals, HSE06 missed the measured gap, mostly an edge of absorption, by 0.7 eV on average, and was usually too wide."}, "notes": ["Whether the gap is direct is judged in the zone of the magnetic cell, which is twice as large as the crystal's primitive cell and folds its bands.", "That is with the moments along c, and is only an estimate, since a magnet's band edges may be other states in the two methods.", "The remaining notes are on the crystal's structure and ground state.", "r²SCAN+U+rVV10 can choose the wrong magnetic order, or give one to a crystal that really has none."], "structure": {"cell": {"a": 13.721, "b": 7.171, "c": 5.791, "beta": 96.07}, "sites": [["Tl", "4i", 0.3075, 0, 0.78], ["Mn", "2a", 0, 0, 0], ["Pd", "2d", 0, 0.5, 0.5], ["Br", "4i", 0.1717, 0, 0.2314], ["Br", "8j", 0.0842, 0.2628, 0.7509]], "relaxed_in": "r²SCAN+U+rVV10 (U = 1.7 eV on Mn)", "starting_structure": "a calculated one from the Alexandria database"}, "values": {"band_gap_eV": 1.95, "gap_type": "indirect, but nearly direct", "least_direct_gap_eV": 1.97, "band_gap_with_spin_orbit_eV": 1.93, "sizes_of_the_largest_moments_within_atomic_spheres_μB": {"Mn": 4.48}}, "ground_state": {"method": "r²SCAN+U+rVV10", "program": "dft", "energy_above_hull_meV_per_atom": 27, "band_gap_eV": 1.23, "band_gap_with_spin_orbit_eV": 1.21, "magnetic_order": "antiferromagnetic"}, "notes_on_the_results": {"notes": ["The gap with spin–orbit coupling is HSE06's, less the 0.02 eV that the coupling takes from the gap in r²SCAN+U+rVV10 on this structure.", "The remaining notes are on the crystal's structure and ground state.", "The crystal's relaxation began in space group P-1 with 10 atoms in the primitive cell, and ended within 0.03 Å of the higher symmetry of space group C2/m."]}, "run_times": {"this_property": ["HSE06 single point with band energies (20 atoms, 12 k-points, bands at 8 k-points, spin-polarised): 2.5 min on 16 vCPUs (Intel Xeon)."]}}